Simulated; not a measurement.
{"formula": "Ta7Nb5", "space_group": "Cmmm", "property": "orbital make-up of the electronic states", "method": {"name": "r²SCAN, with Löwdin's projections of the states", "program": "our DFT code", "known_error": "In our tests on 61 crystals, our DFT code and VASP agreed within 0.05 eV on a centre and 1 point on a share nine times in ten, but another choice of orbitals often changes a share by 10 to 60% of itself, and typically moves a centre by 0.1 eV, or by 0.3 for an early metal's d and 0.7 for a metal's p."}, "notes": ["Our DFT code projects the states on free atoms' orbitals, made orthogonal by Löwdin's method, and our own script averages over energy, so counts and shares are approximate.", "A shell's centre is the mean energy of the middle 80% of its filled states, over all its element's atoms, and its marks are the means around their 10% and 90% points. Its count includes its share of the bonds, so a formally empty shell has one too.", "Energies are from the Fermi level, and states are counted down to −17 eV. A shell may have gaps between its marks, so its centre is a mean and needn't be a level. Weight in a distant band can pull a mark far out, and the centre too.", "Densities of states are of both spins, and are converged to about 5%, except beside narrow peaks and in dips. Those at the Fermi level are averaged over about 0.1 eV, so beside a steep edge they take in its tail.", "The rest of the states lies in shells that aren't named, such as most elements' outer s, or in no orbital, as between the atoms. Most metals' empty p shells aren't projected on, so their neighbours' counts and shares take in part of that weight.", "These states are calculated without spin–orbit coupling, which would split Ta 5d."], "structure": {"cell": {"a": 6.608, "b": 19.836, "c": 3.302}, "sites": [["Ta", "2a", 0, 0, 0], ["Ta", "4i", 0, 0.1658, 0], ["Ta", "8q", 0.2476, 0.4169, 0.5], ["Nb", "2b", 0.5, 0, 0], ["Nb", "4f", 0.25, 0.25, 0.5], ["Nb", "4i", 0, 0.3314, 0]], "relaxed_in": "r²SCAN", "starting_structure": "a calculated one from the Alexandria database"}, "values": {"filled_shells": {"Ta 5d": {"electrons_per_atom": 4.0, "centre_eV": -1.7, "lower_mark_eV": -3.6, "upper_mark_eV": -0.3}, "Nb 4d": {"electrons_per_atom": 4.3, "centre_eV": -1.66, "lower_mark_eV": -3.5, "upper_mark_eV": -0.3}}, "states_at_the_fermi_level_per_eV_per_atom": 1.33, "mean_states_per_eV_per_atom_in_ranges_from_the_fermi_level": {"−1.5 to 0 eV": 1.54, "−0.3 to 0 eV": 1.61, "0 to 0.3 eV": 1.13, "0 to 1.5 eV": 0.62}, "shares_at_the_fermi_level_percent": {"Ta 5d": 49, "Nb 4d": 36, "the rest": 15}, "states_at_the_fermi_level_per_eV_per_atom_of_its_element": {"Ta 5d": 1.12, "Nb 4d": 1.15}}, "ground_state": {"method": "r²SCAN", "program": "our DFT code", "energy_above_hull_meV_per_atom": 5, "magnetic_order": "none"}, "notes_on_the_results": {"notes": ["Within 1.5 eV of the Fermi level the density of states, per eV and atom and averaged over about 0.1 eV, is highest (2.22) at −1.45 eV. It stays above half of that from −1.68 to +0.18 eV, which reaches beyond those 1.5 eV. Within 1.5 eV of the Fermi level it is lowest (0.33) at +1.15 eV."]}, "run_times": {"this_property": ["Our DFT code, r²SCAN single point with density of states (12 atoms, 396 k-points, 2,420-point k-mesh for the density of states): 55 s on 16 vCPUs (AMD EPYC)."]}}